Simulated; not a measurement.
{"formula": "Sc8C3N", "space_group": "R-3m", "property": "plasma frequency and Fermi velocity", "method": {"name": "r²SCAN", "program": "The DFT code and BoltzTraP2 26.3.1", "known_error": "In our tests on 28 metals, its plasma frequencies missed the measured ones by 13% in the median and were mostly too high, most of all in the magnets Fe and FeSn, at 1.7 and 2.6 times the measured."}, "notes": ["BoltzTraP2 interpolated the bands from 111 irreducible k-points. The sums over the Fermi surface are at 300 K, without spin–orbit coupling. The plasma frequency is Drude's, unscreened. All electrons are taken to have one mean free path λ, which isn't calculated. Correlations that make electrons heavier are left out."], "values": {"plasma_frequency_eV": 2.27, "rms_fermi_velocity_1e5_m_per_s": 2.95, "resistivity_times_mean_free_path_1e-16_ohm_m2": 28.5, "lowest_plasma_frequency_eV": 1.14, "highest_plasma_frequency_eV": 2.66, "resistivity_times_mean_free_path_along_best_axis_1e-16_ohm_m2": 20.8, "resistivity_times_mean_free_path_along_worst_axis_1e-16_ohm_m2": 112}, "structure": {"cell": {"a": 6.607, "c": 16.362}, "sites": [["Sc", "6c", 0, 0, 0.243], ["Sc", "18h", 0.1661, 0.8339, 0.575], ["C", "9d", 0.5, 0, 0.5], ["N", "3b", 0, 0, 0.5]], "relaxed_in": "r²SCAN", "starting_structure": "a calculated one from the Alexandria database"}, "ground_state": {"method": "r²SCAN", "program": "dft", "energy_above_hull_meV_per_atom": 0, "magnetic_order": "none"}, "notes_on_the_results": {"notes": ["The plasma frequency is 2.66 eV in the ab plane and 1.14 along c, with a root mean square of 2.27.", "The resistivity times λ is 20.8 × 10⁻¹⁶ Ω m² in the ab plane and 112 along c, with a harmonic mean of 28.5."]}, "run_times": {"this_property": ["r²SCAN single point with band energies (12 atoms, 6×6×6 k-mesh, bands at 44 k-points): 18 s on 4 vCPUs (AMD EPYC).", "r²SCAN single point with band energies, 2 runs (12 atoms, 6×6×6 k-mesh): 8 s (bands at 111 k-points) and 14 s (bands at 320 k-points) on 16 vCPUs (AMD EPYC).", "BoltzTraP2, band interpolation and Boltzmann transport, 2 runs (12 atoms, 6 bands): 3 s (44 irreducible k-points) and 3 s (111 irreducible k-points) on 4 vCPUs (AMD EPYC).", "Together these used 7.5 vCPU-minutes."]}}